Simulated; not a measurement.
{"formula": "MgCd3Te4", "space_group": "I-42m", "property": "dielectric response", "method": {"name": "r²SCAN perturbation theory for the field, and r²SCAN+rVV10 finite displacements for the vibrations, at 0 K", "program": "dft", "known_error": "In our tests against measurements, in r²SCAN, electronic permittivities of main-group and closed-shell compounds were typically 4% too high (65 crystals), and static ones under 20 were 4% off (85, mostly measured at room temperature)."}, "notes": ["The indices and the reflectance, at normal incidence, hold well below the gap and above the vibrations, and the polarisability is by Clausius and Mossotti's relation. A single permittivity is a mean over directions, and the single index and the reflectance follow from the mean electronic permittivity. The principal indices are listed lowest first, and the birefringence is their spread.", "Tensors have x along a and y in the plane of a and b, and a Born tensor is that of the atom at its site's listed position, with a row for each direction of the field. An element's sites are numbered in the structure's order.", "The listed frequencies are harmonic, at Γ and transverse, with each degenerate set given once. Stability away from Γ wasn't calculated.", "The static permittivity is for a cell that keeps its shape, so it leaves out any part from a piezoelectric strain.", "The values leave out spin–orbit coupling.", "The remaining notes are on the crystal's structure and ground state.", "The gap in r²SCAN+rVV10 is typically 20 to 30% too narrow, by our tests.", "With spin–orbit coupling a gap in r²SCAN+rVV10 is usually too narrow, so it needn't be nearer the real one than the gap without."], "values": {"static_permittivity": 9.46, "electronic_permittivity": 6.67, "ionic_permittivity": 2.79, "refractive_index": 2.58, "principal_refractive_indices": [2.581, 2.584, 2.584], "birefringence": 0.003, "reflectance_below_the_gap": 0.195, "electronic_polarisability_Å3_per_formula_unit": 42.8, "static_permittivity_tensor": [[9.46, 0, 0], [0, 9.46, 0], [0, 0, 9.46]], "electronic_permittivity_tensor": [[6.67, 0, 0], [0, 6.67, 0], [0, 0, 6.66]], "born_charges_e": [{"site": "Mg", "mean": 1.91}, {"site": "Cd1", "mean": 2.18, "tensor": [[2.13, 0, 0], [0, 2.13, 0], [0, 0, 2.29]]}, {"site": "Cd2", "mean": 2.19, "tensor": [[2.22, -0.16, 0], [0.16, 2.22, 0], [0, 0, 2.14]]}, {"site": "Te", "mean": -2.12, "tensor": [[-2.12, 0.06, 0], [0.06, -2.12, 0], [0, 0, -2.12]]}], "infrared_active_frequencies_cm-1": [36, 53, 56, 128, 136, 142, 145, 148, 247, 252], "permittivity_that_each_adds": [0.02, 0.07, 0.08, 0.33, 0.34, 1.04, 0.35, 0.0, 0.38, 0.18], "other_optical_frequencies_cm-1": [43, 120, 122, 129, 155], "highest_polar_longitudinal_frequency_cm-1": 264}, "structure": {"cell": {"a": 6.497, "c": 12.993}, "sites": [["Mg", "2a", 0, 0, 0], ["Cd", "2b", 0, 0, 0.5], ["Cd", "4d", 0, 0.5, 0.25], ["Te", "8i", 0.2472, 0.2472, 0.1237]], "relaxed_in": "r²SCAN+rVV10", "starting_structure": "a calculated one from the Alexandria database"}, "ground_state": {"method": "r²SCAN+rVV10", "program": "dft", "energy_above_hull_meV_per_atom": 2, "magnetic_order": "none"}, "notes_on_the_results": {"notes": ["Of the 2.79 that the ions add to the mean permittivity, 1.04 comes from the vibration at 142 cm⁻¹ (kinetic energy 53% Te and 47% Cd), 0.38 from that at 247 cm⁻¹ (88% Mg and 12% Te) and 0.35 from that at 145 cm⁻¹ (57% Te and 43% Cd). The lowest vibration that adds 0.1 or more is at 128 cm⁻¹ (78% Cd and 20% Te), and adds 0.33. The polar vibrations' mean frequency, weighted by what each adds and taken over inverse squares, is 138 cm⁻¹. That leaves out those under 56 cm⁻¹, which together add only 0.09.", "The lowest optical vibration's kinetic energy is 54% Cd and 44% Te, and the highest one's 88% Mg and 12% Te."]}, "run_times": {"this_property": ["r²SCAN+rVV10 finite-difference Γ-point phonons with their ground state (8 atoms, 75 k-points): 50 s on 16 vCPUs (AMD EPYC).", "r²SCAN DFPT permittivity and Born charges with their ground state (8 atoms, 75 k-points, 7×7×7 k-mesh for the density and further k-points of its own for the field's response): 45 s on 16 vCPUs (AMD EPYC).", "Together these used 25 vCPU-minutes."]}}